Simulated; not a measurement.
{"formula": "Al2Te2O7", "space_group": "C2/c", "property": "Bader charges", "method": {"name": "r²SCAN, with Bader's analysis of the density", "program": "our DFT code", "known_error": "In our tests on over 100 crystals, our DFT code's and VASP's mean charges of an element differed by 0.01 e in the median, and by about 0.3 e at most, in perchlorates, where our DFT code's match a calculation with all the electrons."}, "notes": ["Sites are numbered by element in the order of the structure's list, and are given only where an element's atoms differ by 0.05 e or more.", "A Bader charge is not an oxidation state: in a salt it's usually smaller, and in an alloy it also counts how the atoms share the space.", "Our own script averages the atoms' charges, and gives any maximum of the density on a bond between two like atoms of a non-metal or metalloid to those atoms.", "The values leave out spin–orbit coupling.", "The remaining notes are on the crystal's structure and ground state.", "The gap in r²SCAN is typically 20 to 30% too narrow, by our tests."], "values": {"mean_charges_e": {"Al": 2.59, "Te": 2.49, "O": -1.45}, "charges_of_unlike_sites_e": {"O1": -1.26, "O2": -1.55, "O3": -1.42, "O4": -1.47}, "mean_basin_volumes_Å3": {"Al": 3.5, "Te": 18.1, "O": 16.2}}, "structure": {"cell": {"a": 7.378, "b": 7.46, "c": 11.446, "beta": 96.55}, "sites": [["Al", "8f", 0.0634, 0.1721, 0.488], ["Te", "8f", 0.2194, 0.4824, 0.1914], ["O", "4e", 0, 0.5909, 0.25], ["O", "8f", 0.0673, 0.048, 0.915], ["O", "8f", 0.0819, 0.3181, 0.0986], ["O", "8f", 0.2166, 0.3052, 0.5928]], "relaxed_in": "r²SCAN", "starting_structure": "a calculated one from the Alexandria database"}, "ground_state": {"method": "r²SCAN", "program": "our DFT code", "energy_above_hull_meV_per_atom": 93, "magnetic_order": "none"}, "run_times": {"this_property": ["Our DFT code, r²SCAN single point with Bader charges (22 atoms, 120 k-points): 10 s on 16 vCPUs (AMD EPYC)."]}}